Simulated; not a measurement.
{"material": "amorphous Ti₀.₇Ga₀.₃O₁.₈₅ on Si", "family": "amorphous insulators on silicon, germanium and other cubic channels", "design": {"channel": "Si", "host": "Ti", "guest": "Ga", "share": 0.3, "nitrogen": 0}, "what": "one periodic stack of amorphous Ti₀.₇Ga₀.₃O₁.₈₅ and Si(001), with two interfaces", "formula": "Ga12Ti28O90Si88", "method": "A stack is periodic, with two abrupt interfaces on Si(001), and has no native oxide, interlayer, hydrogen or fixed charge. The insulator has just enough extra anions to take the electrons of the faces' cut bonds. The insulator was melted and quenched between the faces by the learned potential PET-MAD, with every mass set to 25 u, under restraints that keep the channel whole, its back bonds free of anions, the anions apart and the film unpolarised. Then r²SCAN relaxed it for up to about eight steps at one k-point, with the channel's inner planes held, and lined up the two sides by the potentials at their atoms. The insulator's edges are medians over 6 cells of the glass alone, which PET-MAD quenched and r²SCAN relaxed. They are from PBE0 with 1/ε∞ of exact exchange, in one snapshot of PET-MAD's zero-point and 300 K vibrations. The channel's edges are HSE06's at r²SCAN's lattice, with the valence edge raised as spin–orbit coupling raises r²SCAN's. The code is our DFT code, but for the channel's lattice and spin–orbit shift and the glass's ε∞, which are VASP's.", "check_against_measurements": {"summary": "This method failed its check, against internal photoemission from one group on 12 channels and photoemission from seven groups on silicon. Between channels, a change in the insulator's conduction edge over the channel's valence edge was 0.68 eV off (root mean square), where 0.5 was allowed and predicting no change gives 0.70. A change of insulator was 0.69 eV off for electrons, against 0.64, and 0.87 for holes, against 0.92. Without silica, both were about twice as far off as predicting no change. Against internal photoemission, the conduction edges of insulators other than silica lay 0.5 eV too low on silicon, on average, and 0.5 eV too high on germanium. Barriers for holes were 0.7 eV too high on average, and Al₂O₃'s and HfO₂'s on silicon 0.9 to 2.3 eV too high. Nine of the alloy channels weren't compared, SiGe among them. The channel's gap, which the barrier for electrons subtracts, is unchecked, as are the density, the permittivity and the bonds.", "properties": {}}, "caveats": ["The potential feels no long-range field, and it sets where the ions near the interface end up, and so the interface's dipole. Melting eight pairs again in r²SCAN moved their mean barriers by up to 0.7 eV, and the standard errors leave that out.", "A stack has a gap if r²SCAN gives it over 0.3 eV at its one k-point. The others are averaged in, and the mean is unsound if they are the majority.", "By our own rule, a cell is partly crystallised if its cations' strongest Bragg peak is over half a perfect crystal's. Glassy ones have 0.15 to 0.4 of it, and some lie between.", "The hybrid's gaps of these glasses can miss those of real films by about 2 eV either way. Silica's is 9.9 eV against a measured 8.9 (Afanas'ev and Stesmans, 2000)."], "against_photoemission": "This very pair wasn't compared. In the check's TiO₂ on Si, the barrier for holes is 1.13 eV above one group's measured value. This design may miss by another amount.", "this_stack": {"electron_barrier_ev": 0.191, "hole_barrier_ev": 3.713, "r2scan_gap_at_one_k_point_ev": 0.155}, "mean_of_all_stacks": {"electron_barrier_ev": 0.224, "hole_barrier_ev": 3.679, "percent_with_a_gap": 50.0}, "partly_crystallised": false, "strongest_bragg_peak_of_the_cations": 0.349, "mean_atom_of_the_channel_faces": {"bonds_to_insulator_anions": 2.0, "bonds_to_insulator_cations": 0.0, "bonds_along_the_face": 0.0, "share_with_under_four_bonds": 0.0}, "largest_force_left_ev_angstrom": 0.157, "quench_ps": 15.0, "structure_from_learned_potential": {"lattice_angstrom": [[10.88, 0.0, 0.0], [0.0, 10.88, 0.0], [0.0, 0.0, 30.996]], "sites_fractional": [["Si", 0.0242, 0.0213, 0.4387], ["Si", 0.22, 0.2388, 0.4381], ["Si", 0.9546, 0.4663, 0.4421], ["Si", 0.2614, 0.7573, 0.4405], ["Si", 0.4588, 0.9795, 0.4421], ["Si", 0.7487, 0.2632, 0.4301], ["Si", 0.5341, 0.516, 0.4408], ["Si", 0.7283, 0.7352, 0.4425], ["Si", 0.1097, 0.3763, 0.3957], ["Si", 0.3675, 0.1286, 0.3961], ["Si", 0.1243, 0.8712, 0.3959], ["Si", 0.3742, 0.6151, 0.3992], ["Si", 0.6235, 0.3844, 0.3885], ["Si", 0.8726, 0.1188, 0.3949], ["Si", 0.6175, 0.8783, 0.3999], ["Si", 0.8693, 0.6255, 0.398], ["Si", 0.9954, 0.247, 0.3506], ["Si", 0.2487, 0.9988, 0.3513], ["Si", 0.9972, 0.7476, 0.3528], ["Si", 0.2465, 0.4968, 0.3532], ["Si", 0.4959, 0.2486, 0.3511], ["Si", 0.7449, 0.9949, 0.3526], ["Si", 0.4971, 0.7477, 0.3538], ["Si", 0.7541, 0.5064, 0.349], ["Si", 0.125, 0.125, 0.3071], ["Si", 0.375, 0.375, 0.3071], ["Si", 0.125, 0.625, 0.3071], ["Si", 0.375, 0.875, 0.3071], ["Si", 0.625, 0.125, 0.3071], ["Si", 0.875, 0.375, 0.3071], ["Si", 0.625, 0.625, 0.3071], ["Si", 0.875, 0.875, 0.3071], ["Si", 0.0, 0.0, 0.2633], ["Si", 0.25, 0.25, 0.2633], ["Si", 0.0, 0.5, 0.2633], ["Si", 0.25, 0.75, 0.2633], ["Si", 0.5, 0.0, 0.2633], ["Si", 0.75, 0.25, 0.2633], ["Si", 0.5, 0.5, 0.2633], ["Si", 0.75, 0.75, 0.2633], ["Si", 0.125, 0.375, 0.2194], ["Si", 0.375, 0.125, 0.2194], ["Si", 0.125, 0.875, 0.2194], ["Si", 0.375, 0.625, 0.2194], ["Si", 0.625, 0.375, 0.2194], ["Si", 0.875, 0.125, 0.2194], ["Si", 0.625, 0.875, 0.2194], ["Si", 0.875, 0.625, 0.2194], ["Si", 0.0, 0.25, 0.1755], ["Si", 0.25, 0.0, 0.1755], ["Si", 0.0, 0.75, 0.1755], ["Si", 0.25, 0.5, 0.1755], ["Si", 0.5, 0.25, 0.1755], ["Si", 0.75, 0.0, 0.1755], ["Si", 0.5, 0.75, 0.1755], ["Si", 0.75, 0.5, 0.1755], ["Si", 0.125, 0.125, 0.1316], ["Si", 0.375, 0.375, 0.1316], ["Si", 0.125, 0.625, 0.1316], ["Si", 0.375, 0.875, 0.1316], ["Si", 0.625, 0.125, 0.1316], ["Si", 0.875, 0.375, 0.1316], ["Si", 0.625, 0.625, 0.1316], ["Si", 0.875, 0.875, 0.1316], ["Si", 0.0001, 0.0021, 0.0892], ["Si", 0.2522, 0.2495, 0.0887], ["Si", 0.0021, 0.4995, 0.0864], ["Si", 0.2517, 0.7486, 0.0875], ["Si", 0.5023, 0.9992, 0.0873], ["Si", 0.7515, 0.2489, 0.0869], ["Si", 0.5034, 0.497, 0.0886], ["Si", 0.7549, 0.7458, 0.0875], ["Si", 0.134, 0.3775, 0.0441], ["Si", 0.3772, 0.1259, 0.0447], ["Si", 0.1262, 0.8793, 0.0465], ["Si", 0.3835, 0.6254, 0.0453], ["Si", 0.6255, 0.3718, 0.0433], ["Si", 0.8828, 0.1289, 0.0437], ["Si", 0.6325, 0.8755, 0.0448], ["Si", 0.8801, 0.6224, 0.0407], ["Si", 0.032, 0.2333, 0.001], ["Si", 0.2322, 0.0209, 0.0027], ["Si", 0.9863, 0.7784, 0.0016], ["Si", 0.2836, 0.4803, 0.0017], ["Si", 0.4805, 0.2666, 0.9996], ["Si", 0.7798, 0.9803, 0.0026], ["Si", 0.529, 0.7298, 0.0023], ["Si", 0.7286, 0.5152, 0.9994], ["O", 0.1556, 0.9073, 0.6675], ["Ti", 0.0166, 0.2927, 0.8966], ["O", 0.7559, 0.7825, 0.7212], ["O", 0.4315, 0.6271, 0.8297], ["Ti", 0.8547, 0.6681, 0.7416], ["O", 0.5488, 0.6644, 0.7021], ["O", 0.6518, 0.9371, 0.6528], ["O", 0.8685, 0.3266, 0.6567], ["O", 0.1244, 0.1274, 0.4516], ["O", 0.9431, 0.2544, 0.5475], ["O", 0.2952, 0.7813, 0.8944], ["Ti", 0.1787, 0.1863, 0.7536], ["O", 0.1037, 0.6171, 0.8814], ["Ti", 0.322, 0.4283, 0.7338], ["Ti", 0.3725, 0.033, 0.5428], ["O", 0.8665, 0.6805, 0.8775], ["Ti", 0.0098, 0.8766, 0.6932], ["Ti", 0.5562, 0.2848, 0.5082], ["O", 0.2438, 0.2904, 0.6981], ["O", 0.9908, 0.9865, 0.7335], ["O", 0.904, 0.7009, 0.7999], ["Ga", 0.5875, 0.9385, 0.847], ["Ti", 0.7924, 0.1676, 0.5555], ["Ti", 0.1845, 0.7526, 0.544], ["O", 0.1721, 0.7258, 0.8102], ["O", 0.7121, 0.0476, 0.8685], ["O", 0.2769, 0.891, 0.5481], ["O", 0.3008, 0.0681, 0.7398], ["O", 0.9275, 0.0248, 0.5717], ["O", 0.4617, 0.0294, 0.4915], ["O", 0.8438, 0.0583, 0.8012], ["O", 0.3409, 0.0968, 0.6529], ["O", 0.911, 0.6742, 0.6442], ["O", 0.0148, 0.779, 0.5487], ["Ti", 0.0086, 0.7249, 0.847], ["Ga", 0.1749, 0.7043, 0.7512], ["O", 0.663, 0.3643, 0.7121], ["O", 0.5145, 0.4327, 0.4844], ["O", 0.1298, 0.1243, 0.9894], ["O", 0.5827, 0.0815, 0.8045], ["O", 0.4889, 0.0093, 0.5805], ["Ti", 0.7881, 0.956, 0.6159], ["O", 0.2402, 0.547, 0.9573], ["O", 0.2819, 0.8232, 0.7352], ["O", 0.0982, 0.1176, 0.7999], ["O", 0.2841, 0.9653, 0.9588], ["Ti", 0.8621, 0.5159, 0.6498], ["O", 0.6275, 0.6276, 0.4553], ["O", 0.687, 0.26, 0.8853], ["O", 0.4152, 0.383, 0.8534], ["Ti", 0.6299, 0.1121, 0.9188], ["O", 0.2099, 0.1316, 0.5514], ["O", 0.8356, 0.27, 0.7809], ["Ti", 0.1836, 0.6738, 0.9256], ["Ga", 0.8965, 0.1262, 0.7464], ["O", 0.2165, 0.6367, 0.5849], ["Ga", 0.2908, 0.2831, 0.8379], ["O", 0.899, 0.4003, 0.8749], ["O", 0.3803, 0.373, 0.9869], ["O", 0.9009, 0.9292, 0.6531], ["O", 0.7502, 0.0351, 0.5229], ["O", 0.5461, 0.2018, 0.6548], ["O", 0.9886, 0.5084, 0.4903], ["Ti", 0.3014, 0.9368, 0.694], ["O", 0.8507, 0.3577, 0.4514], ["O", 0.7701, 0.1327, 0.706], ["O", 0.901, 0.5233, 0.5806], ["Ti", 0.984, 0.0408, 0.8343], ["O", 0.51, 0.9887, 0.9], ["O", 0.0656, 0.7408, 0.9591], ["O", 0.7898, 0.7953, 0.4853], ["Ti", 0.7529, 0.6629, 0.8357], ["Ti", 0.0389, 0.2986, 0.6677], ["Ga", 0.0559, 0.1339, 0.5745], ["Ti", 0.4218, 0.0259, 0.7853], ["O", 0.8628, 0.5213, 0.7113], ["O", 0.724, 0.0442, 0.9592], ["O", 0.3658, 0.8629, 0.4471], ["O", 0.6305, 0.6248, 0.9903], ["O", 0.2429, 0.3252, 0.7797], ["O", 0.4369, 0.8783, 0.6651], ["O", 0.1671, 0.3038, 0.876], ["Ti", 0.3671, 0.2635, 0.6544], ["O", 0.7927, 0.8231, 0.5767], ["O", 0.0194, 0.7282, 0.7263], ["O", 0.4277, 0.4258, 0.6802], ["O", 0.7511, 0.134, 0.6129], ["O", 0.6457, 0.212, 0.4643], ["O", 0.2126, 0.7092, 0.4871], ["Ti", 0.7164, 0.2328, 0.6674], ["O", 0.4195, 0.8934, 0.8225], ["O", 0.3083, 0.3487, 0.6081], ["O", 0.3497, 0.134, 0.8203], ["O", 0.4613, 0.4629, 0.7637], ["Ga", 0.2655, 0.2912, 0.5391], ["O", 0.2678, 0.3102, 0.4799], ["Ti", 0.5053, 0.4833, 0.823], ["O", 0.9935, 0.294, 0.9551], ["Ga", 0.3256, 0.7526, 0.835], ["O", 0.6897, 0.5128, 0.6452], ["O", 0.9634, 0.1428, 0.879], ["O", 0.6827, 0.2931, 0.5456], ["Ga", 0.5021, 0.0285, 0.6385], ["O", 0.9769, 0.9662, 0.4841], ["O", 0.633, 0.3336, 0.8058], ["Ga", 0.978, 0.4235, 0.5404], ["Ti", 0.7126, 0.1773, 0.8243], ["O", 0.2259, 0.5548, 0.7328], ["O", 0.0752, 0.4535, 0.6473], ["O", 0.4799, 0.7781, 0.9571], ["Ga", 0.1921, 0.4809, 0.6046], ["O", 0.5244, 0.9308, 0.7409], ["O", 0.6613, 0.7945, 0.8354], ["O", 0.5317, 0.2055, 0.9553], ["O", 0.0742, 0.187, 0.6301], ["Ga", 0.3955, 0.889, 0.9264], ["Ti", 0.7462, 0.4176, 0.8955], ["Ti", 0.736, 0.3951, 0.7646], ["O", 0.6571, 0.5279, 0.8618], ["O", 0.0199, 0.8884, 0.855], ["Ga", 0.9092, 0.6955, 0.5849], ["O", 0.1431, 0.4026, 0.5542], ["Ti", 0.8641, 0.9073, 0.5225], ["Ti", 0.5748, 0.5076, 0.6881], ["O", 0.7576, 0.4539, 0.9524], ["Ti", 0.5877, 0.8344, 0.7013], ["O", 0.4262, 0.2262, 0.5401], ["O", 0.7328, 0.5625, 0.7804], ["O", 0.879, 0.876, 0.987], ["O", 0.029, 0.2275, 0.7249]]}, "structure_after_r2scan": {"lattice_angstrom": [[10.88, 0.0, 0.0], [0.0, 10.88, 0.0], [0.0, 0.0, 30.996]], "sites_fractional": [["Si", 0.0246, 0.0254, 0.4361], ["Si", 0.2204, 0.2383, 0.4327], ["Si", 0.959, 0.4674, 0.4395], ["Si", 0.2639, 0.7597, 0.4379], ["Si", 0.46, 0.9798, 0.4404], ["Si", 0.7523, 0.2666, 0.4297], ["Si", 0.5361, 0.5173, 0.4396], ["Si", 0.7282, 0.7357, 0.4407], ["Si", 0.109, 0.3775, 0.393], ["Si", 0.3699, 0.1272, 0.3946], ["Si", 0.124, 0.8724, 0.3952], ["Si", 0.3756, 0.6145, 0.3988], ["Si", 0.624, 0.3843, 0.3883], ["Si", 0.8718, 0.1208, 0.394], ["Si", 0.6179, 0.8791, 0.3992], ["Si", 0.8709, 0.6268, 0.3977], ["Si", 0.9945, 0.2468, 0.3493], ["Si", 0.2487, 0.9983, 0.3504], ["Si", 0.9978, 0.7481, 0.3521], ["Si", 0.2476, 0.498, 0.3522], ["Si", 0.4973, 0.2489, 0.3503], ["Si", 0.7452, 0.9953, 0.3519], ["Si", 0.4976, 0.7476, 0.3532], ["Si", 0.7548, 0.5067, 0.3488], ["Si", 0.125, 0.125, 0.3071], ["Si", 0.375, 0.375, 0.3071], ["Si", 0.125, 0.625, 0.3071], ["Si", 0.375, 0.875, 0.3071], ["Si", 0.625, 0.125, 0.3071], ["Si", 0.875, 0.375, 0.3071], ["Si", 0.625, 0.625, 0.3071], ["Si", 0.875, 0.875, 0.3071], ["Si", 0.0, 0.0, 0.2633], ["Si", 0.25, 0.25, 0.2633], ["Si", 0.0, 0.5, 0.2633], ["Si", 0.25, 0.75, 0.2633], ["Si", 0.5, 0.0, 0.2633], ["Si", 0.75, 0.25, 0.2633], ["Si", 0.5, 0.5, 0.2633], ["Si", 0.75, 0.75, 0.2633], ["Si", 0.125, 0.375, 0.2194], ["Si", 0.375, 0.125, 0.2194], ["Si", 0.125, 0.875, 0.2194], ["Si", 0.375, 0.625, 0.2194], ["Si", 0.625, 0.375, 0.2194], ["Si", 0.875, 0.125, 0.2194], ["Si", 0.625, 0.875, 0.2194], ["Si", 0.875, 0.625, 0.2194], ["Si", 0.0, 0.25, 0.1755], ["Si", 0.25, 0.0, 0.1755], ["Si", 0.0, 0.75, 0.1755], ["Si", 0.25, 0.5, 0.1755], ["Si", 0.5, 0.25, 0.1755], ["Si", 0.75, 0.0, 0.1755], ["Si", 0.5, 0.75, 0.1755], ["Si", 0.75, 0.5, 0.1755], ["Si", 0.125, 0.125, 0.1316], ["Si", 0.375, 0.375, 0.1316], ["Si", 0.125, 0.625, 0.1316], ["Si", 0.375, 0.875, 0.1316], ["Si", 0.625, 0.125, 0.1316], ["Si", 0.875, 0.375, 0.1316], ["Si", 0.625, 0.625, 0.1316], ["Si", 0.875, 0.875, 0.1316], ["Si", 0.0002, 0.0025, 0.0889], ["Si", 0.2522, 0.2492, 0.0888], ["Si", 0.0014, 0.5002, 0.0865], ["Si", 0.252, 0.7482, 0.0876], ["Si", 0.5027, 0.9982, 0.0873], ["Si", 0.7511, 0.2492, 0.087], ["Si", 0.503, 0.4963, 0.0886], ["Si", 0.7549, 0.7452, 0.0872], ["Si", 0.1329, 0.3778, 0.0445], ["Si", 0.3761, 0.124, 0.0447], ["Si", 0.1273, 0.8789, 0.0463], ["Si", 0.3814, 0.6229, 0.045], ["Si", 0.6254, 0.3714, 0.0428], ["Si", 0.8812, 0.1303, 0.0431], ["Si", 0.6312, 0.8735, 0.0443], ["Si", 0.8792, 0.6212, 0.0398], ["Si", 0.0315, 0.2355, 0.0013], ["Si", 0.2291, 0.023, 0.0025], ["Si", 0.9863, 0.7785, 0.0023], ["Si", 0.2822, 0.4766, 0.0014], ["Si", 0.4786, 0.2656, 0.0006], ["Si", 0.7807, 0.978, 0.0035], ["Si", 0.5279, 0.7255, 0.0029], ["Si", 0.7268, 0.5147, 0.9986], ["O", 0.1518, 0.9154, 0.6743], ["Ti", 0.0302, 0.2997, 0.8967], ["O", 0.7911, 0.8016, 0.7169], ["O", 0.426, 0.6099, 0.8361], ["Ti", 0.8702, 0.6766, 0.7401], ["O", 0.5815, 0.6782, 0.6984], ["O", 0.6622, 0.9466, 0.6508], ["O", 0.8806, 0.3314, 0.6534], ["O", 0.1251, 0.1305, 0.4498], ["O", 0.9472, 0.2569, 0.5435], ["O", 0.2915, 0.7775, 0.8967], ["Ti", 0.2151, 0.2044, 0.7546], ["O", 0.1015, 0.6246, 0.8793], ["Ti", 0.3518, 0.4512, 0.7343], ["Ti", 0.3775, 0.0354, 0.5407], ["O", 0.8716, 0.7026, 0.8762], ["Ti", 0.9976, 0.8887, 0.6987], ["Ti", 0.5611, 0.2902, 0.508], ["O", 0.2839, 0.3071, 0.7029], ["O", 0.9765, 0.9923, 0.7405], ["O", 0.9143, 0.7123, 0.7992], ["Ga", 0.5775, 0.9308, 0.8483], ["Ti", 0.7943, 0.1733, 0.5536], ["Ti", 0.1898, 0.7556, 0.5404], ["O", 0.1791, 0.732, 0.8097], ["O", 0.7063, 0.037, 0.8689], ["O", 0.2833, 0.8925, 0.5461], ["O", 0.3272, 0.0873, 0.732], ["O", 0.9341, 0.0267, 0.5693], ["O", 0.4663, 0.032, 0.4901], ["O", 0.8372, 0.1126, 0.8015], ["O", 0.3464, 0.1077, 0.6503], ["O", 0.9306, 0.6801, 0.6398], ["O", 0.0202, 0.7865, 0.5436], ["Ti", 0.0152, 0.7425, 0.8454], ["Ga", 0.1974, 0.7316, 0.7506], ["O", 0.681, 0.3739, 0.7079], ["O", 0.5166, 0.4361, 0.4842], ["O", 0.127, 0.1259, 0.9891], ["O", 0.5571, 0.0752, 0.8081], ["O", 0.4928, 0.0171, 0.5796], ["Ti", 0.8027, 0.963, 0.6131], ["O", 0.2313, 0.5365, 0.9563], ["O", 0.2984, 0.8678, 0.7428], ["O", 0.0823, 0.149, 0.793], ["O", 0.2773, 0.9744, 0.9568], ["Ti", 0.8851, 0.5223, 0.6448], ["O", 0.6289, 0.6286, 0.4548], ["O", 0.6863, 0.2527, 0.8866], ["O", 0.4466, 0.3549, 0.8502], ["Ti", 0.626, 0.1066, 0.9209], ["O", 0.2137, 0.1306, 0.545], ["O", 0.9002, 0.3285, 0.7615], ["Ti", 0.179, 0.6682, 0.9262], ["Ga", 0.9277, 0.1602, 0.7468], ["O", 0.2163, 0.6388, 0.5814], ["Ga", 0.3016, 0.284, 0.8363], ["O", 0.9056, 0.4003, 0.8757], ["O", 0.38, 0.3713, 0.9857], ["O", 0.913, 0.9447, 0.6519], ["O", 0.7476, 0.0352, 0.5257], ["O", 0.5589, 0.2044, 0.6555], ["O", 0.0033, 0.5083, 0.4872], ["Ti", 0.3031, 0.9608, 0.6895], ["O", 0.8533, 0.3619, 0.4511], ["O", 0.7922, 0.1483, 0.7068], ["O", 0.9174, 0.5272, 0.5771], ["Ti", 0.9855, 0.064, 0.8303], ["O", 0.5056, 0.9827, 0.9015], ["O", 0.0647, 0.7409, 0.9591], ["O", 0.7885, 0.7979, 0.484], ["Ti", 0.7629, 0.6692, 0.8346], ["Ti", 0.0461, 0.2981, 0.6627], ["Ga", 0.0608, 0.1367, 0.5686], ["Ti", 0.4125, 0.0006, 0.7792], ["O", 0.8636, 0.5389, 0.7053], ["O", 0.725, 0.0404, 0.9593], ["O", 0.3667, 0.8645, 0.4478], ["O", 0.6293, 0.6235, 0.9873], ["O", 0.2615, 0.3524, 0.7803], ["O", 0.446, 0.8923, 0.6669], ["O", 0.1811, 0.3116, 0.875], ["Ti", 0.3875, 0.2773, 0.6559], ["O", 0.8028, 0.8255, 0.5762], ["O", 0.0373, 0.7357, 0.7268], ["O", 0.457, 0.4439, 0.6803], ["O", 0.7638, 0.1405, 0.6121], ["O", 0.6537, 0.2155, 0.4659], ["O", 0.2145, 0.7093, 0.4846], ["Ti", 0.7317, 0.2383, 0.6669], ["O", 0.4149, 0.884, 0.824], ["O", 0.3229, 0.3662, 0.6137], ["O", 0.3154, 0.133, 0.8072], ["O", 0.4907, 0.4667, 0.7665], ["Ga", 0.2673, 0.289, 0.5303], ["O", 0.272, 0.3156, 0.4731], ["Ti", 0.52, 0.4809, 0.8254], ["O", 0.9998, 0.2989, 0.9545], ["Ga", 0.3263, 0.7424, 0.839], ["O", 0.7095, 0.516, 0.6369], ["O", 0.979, 0.1491, 0.8789], ["O", 0.6837, 0.298, 0.5476], ["Ga", 0.5109, 0.0379, 0.6371], ["O", 0.9724, 0.9745, 0.4818], ["O", 0.677, 0.3251, 0.8037], ["Ga", 0.99, 0.4239, 0.5368], ["Ti", 0.692, 0.1659, 0.8274], ["O", 0.2703, 0.5894, 0.7322], ["O", 0.0828, 0.458, 0.6456], ["O", 0.4686, 0.7741, 0.9591], ["Ga", 0.202, 0.4837, 0.6025], ["O", 0.543, 0.9286, 0.7432], ["O", 0.6579, 0.7909, 0.8327], ["O", 0.5301, 0.2004, 0.9564], ["O", 0.0864, 0.1942, 0.6233], ["Ga", 0.3888, 0.8877, 0.9289], ["Ti", 0.7514, 0.4101, 0.8948], ["Ti", 0.7629, 0.407, 0.7601], ["O", 0.6715, 0.5265, 0.8597], ["O", 0.0237, 0.9089, 0.8472], ["Ga", 0.9221, 0.6998, 0.5808], ["O", 0.154, 0.3965, 0.5535], ["Ti", 0.8659, 0.9081, 0.52], ["Ti", 0.608, 0.5193, 0.6821], ["O", 0.7568, 0.4512, 0.9511], ["Ti", 0.6054, 0.846, 0.699], ["O", 0.4265, 0.2317, 0.5382], ["O", 0.753, 0.5735, 0.7779], ["O", 0.8809, 0.8764, 0.9866], ["O", 0.0726, 0.2156, 0.7155]]}, "definitions": "The barrier for holes is the channel's valence edge less the insulator's, and that for electrons is the insulator's conduction edge less the channel's. By our own rule, the glass's valence edge passes over one filled level for every 20 anions, which in oxides usually puts it 0.2 to 0.7 eV under the highest, and with nitrogen can put it further. Its conduction edge passes over up to as many empty levels that are spread over fewer than ten atoms.", "run_times": ["r²SCAN and HSE06 on the channel's crystal in our DFT code (8 atoms): 26 s on 16 vCPUs (Intel Xeon).", "melt, quench and vibrations of the glass with PET-MAD, 6 runs (114 atoms): 1,503 to 3,183 s each on 4 vCPUs (AMD EPYC, Intel Xeon).", "r²SCAN relaxation of the glass in our DFT code, 6 runs (114 atoms): 190 to 636 s each on 16 vCPUs (AMD EPYC).", "levels of the glass in our DFT code, once with HSE06 and twice with dielectric-dependent PBE0, 6 runs (114 atoms): 344 to 808 s each on 16 vCPUs (AMD EPYC).", "melt and quench of the insulator on the channel with PET-MAD, 10 runs (218 atoms): 1,131 to 3,279 s each on 16 vCPUs (AMD EPYC).", "r²SCAN relaxation of the stack in our DFT code, 10 runs (218 atoms): 140 to 341 s each on 16 vCPUs (AMD EPYC, Intel Xeon)."]}